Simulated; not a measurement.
{"film": "amorphous SiOCN with 11% H", "guest": "Hf", "method": "Plane-wave PAW DFT in our DFT code, at Γ, in fixed periodic cells with one added atom of the guest. Many starts were proposed by a learned potential, and r²SCAN found every structure here, with a cutoff of 330 eV, coarse grids and a held total spin. Energies are single points at those structures, with a free spin and the program's search for lower electronic states, in r²SCAN, r²SCAN+rVV10 and PBEsol at 570 eV, and in HSE06 and DD-PBE0 at 510 eV. (The cutoffs are smooth, and the program's warnings quote their upper ends, 10% higher.) Another method may prefer another site, spin or path than r²SCAN's. DD-PBE0 is PBE0 with 1/ε∞ of exact exchange, here 0.36. A full shell with a wide gap was tested for a magnetic state only in r²SCAN. There is no spin–orbit coupling, and no thermal or zero-point term. A cell's highest filled and lowest empty Kohn–Sham levels are given where they lie at the guest, shifted for its images, which can put them outside the gap.", "cells": "The film is modelled by 5 periodic cells, with no surface, which were chosen from 12 for a low energy and a wide gap. Each was built from chosen groups, with no dangling bond, by Wooten, Winer and Weaire's bond switching on our own rough springs, at a chosen 2.25 g/cm³, so its chemistry is assumed, and a deposited film has more defects. The learned potential PET-MAD-S 1.6 then relaxed each, with or without a brief anneal, and kept whichever of 40 or more local disturbances lowered it, and r²SCAN+rVV10 relaxed it to zero stress. This record uses 3 of them.", "check_against_measurements": "We found no measured energy of solution or charge level to check these against. Ten ions' bonds in silica, two silicate glasses and As₂Se₃ were a mean of 3.7% from those in X-ray absorption, and mostly too long, which missed our mark of 3%. The measured ions have compensating charges nearby, which these lack, and six are in a glass of another composition.", "known_errors": "Cells scatter by a median 0.14 eV, and in 10 trials another seed's first search moved the stablest energy by a mean of 0.15 eV (each about 6% of a typical one), and at worst by 0.65 eV. In cells four times as large, 9 energies at charge +1 moved by a mean of 0.02 eV (about 1%), 16 at +2 by 0.10 eV (2%), and 10 at higher charges by 0.25 eV (5%), and at worst by 0.53 eV. About a tenth of charged sites have a potential that is centred away from the guest, and can be further off. VASP's r²SCAN, at the same structures, differed from 21 energies of solution by a mean of 0.04 eV (1.5%). A search twice as hard found a site over 0.1 eV lower for 16 of 81 charges, and ended that much higher for 3. Real films have rarer and deeper sites, and other defects, than a few small cells do, and their density may differ.", "film_alone": {"atoms_in_a_cell": {"Si": 40, "O": 40, "N": 18, "C": 10, "H": 14}, "density_g_per_cm3": 2.35, "r²SCAN_permittivity_at_Γ_as_a_median_of_three_cells": {"static": 4.79, "optical": 2.75}, "gap_at_Γ_eV": {"r²SCAN": 4.75, "r²SCAN+rVV10": 4.66, "PBEsol": 4.15, "HSE06": 5.63, "DD-PBE0": 7.36}}, "definitions": "An energy of solution is that of moving one atom from its own crystal (hcp Hf, relaxed in each semilocal method on a dense mesh), or from the vacuum, to the lowest site found in a cell. Any electrons go to or from the middle of that method's gap. A real contact sets another Fermi level, and each eV higher adds the charge × 1 eV, so a negative energy needn't mean that the metal dissolves. A charge is the whole cell's, and needn't be the guest's oxidation state. Its images are corrected by Kumagai and Oba's scheme. Charges from 0 to +3 were tried. A learned potential relaxed over 100 starts in a cell, in its voids and its bonds, and at each charge r²SCAN relaxed the lowest few and some others. In cell 1 r²SCAN also started from low sites found there for Zr. The guest replaces no atom, so a slow reaction with the film could end lower. A charge has values only if r²SCAN leaves no loose electron, hole or spin in the film in at least half of the cells, though the film's own bonds may take up or give a pair of electrons. A level under 0 or over the gap lies in a band. Two of the film's atoms count as bonded up to 0.33 Å over their covalent radii's sum, unless both are Si, Ge, B or P and they share two or more N, O or C neighbours. A bond is listed as broken or made only if their distance also changes by over 0.5 Å, and a metal's contacts with metals, Si or Ge aren't listed.", "stablest_charge_at_mid-gap": {"r²SCAN": "0", "r²SCAN+rVV10": "0", "PBEsol": "0", "HSE06": "0", "DD-PBE0": "0"}, "its_mean_energy_of_solution_eV": {"from_its_crystal": {"r²SCAN": -0.34, "r²SCAN+rVV10": -0.42, "PBEsol": 0.23}, "from_the_free_atom": {"r²SCAN": -6.7, "r²SCAN+rVV10": -7.11, "PBEsol": -6.83, "HSE06": -6.16, "DD-PBE0": -6.2}}, "references'_moments_μB": {"the_free_atom": 2.0}, "mean_charge_levels_over_the_valence_edge_eV": {"r²SCAN": {"+3/+2": -0.25, "+2/+1": 1.51, "+1/0": 1.54}, "r²SCAN+rVV10": {"+3/+2": -0.23, "+2/+1": 1.52, "+1/0": 1.53}, "PBEsol": {"+3/+2": -0.44, "+2/+1": 1.44, "+1/0": 1.48}, "HSE06": {"+3/+2": 0.38, "+2/0": 2.24}, "DD-PBE0": {"+3/+2": 1.31, "+2/0": 3.19}}, "methods_agree_on": {"the_stablest_charge": true, "the_sign_from_its_crystal": false, "the_sign_from_the_free_atom": true}, "by_charge": {"0": {"mean_from_its_crystal_eV": {"r²SCAN": -0.34, "r²SCAN+rVV10": -0.42, "PBEsol": 0.23}, "mean_from_the_free_atom_eV": {"r²SCAN": -6.7, "r²SCAN+rVV10": -7.11, "PBEsol": -6.83, "HSE06": -6.16, "DD-PBE0": -6.2}, "r²SCAN_lowest_sites": {"cell 1": {"from_its_crystal_eV": -0.76, "film's_bonds_changed": {"broken": {"Si–O": 1, "N–H": 2, "C–H": 1}, "made": {"Si–H": 1, "N–H": 1}}, "neighbours_Å": "H 1.82, O 1.90, N 2.13, C 2.29, O 2.43", "guest's_Bader_charge_e": 2.46, "cell's_moment_μB": 0, "highest_filled_level": {"over_the_film's_valence_edge_eV": 0.09, "share_on_the_guest": 0.09}, "lowest_empty_level": {"over_the_film's_valence_edge_eV": 4.14, "share_on_the_guest": 0.51}, "atoms_within_3.6_Å_of_the_guest_xyz": "H -0.42 0.64 -1.65; O 1.82 0.47 0.28; N -0.85 1.66 1.03; C 0.28 -2.07 -0.92; O -0.28 -1.70 1.72; H -0.71 -2.54 -1.10; Si 0.57 -2.81 0.73; H -0.53 2.33 -1.85; Si -0.15 3.11 0.32; O 1.89 -0.51 -2.57; Si 2.69 1.66 1.00; Si -1.92 1.44 2.36; O -1.85 -0.12 2.89; Si 1.21 -2.01 -2.51; O -3.22 -0.81 -1.26; N -0.52 3.25 -1.40"}, "cell 2": {"from_its_crystal_eV": 0.03, "film's_bonds_changed": {"broken": {"N–H": 2}}, "neighbours_Å": "H 1.83, H 1.83, N 2.08, N 2.16, O 2.33, O 2.58", "guest's_Bader_charge_e": 2.36, "cell's_moment_μB": 0, "lowest_empty_level": {"over_the_film's_valence_edge_eV": 4.28, "share_on_the_guest": 0.46}, "atoms_within_3.6_Å_of_the_guest_xyz": "H -1.74 0.54 -0.22; H 0.60 0.95 -1.44; N -0.04 -1.81 -1.01; N 1.57 0.75 1.29; O 1.05 -1.72 1.17; O -0.78 1.04 2.23; Si 2.08 -0.72 1.98; Si 0.69 -2.92 0.10; Si 0.72 1.77 2.34; Si -0.96 -2.05 -2.42; H 2.05 1.37 -2.28"}, "cell 3": {"from_its_crystal_eV": -0.28, "film's_bonds_changed": {"broken": {"Si–O": 3}}, "neighbours_Å": "O 1.94, O 1.97, O 2.04, O 2.38, Si 2.59", "guest's_Bader_charge_e": 2.41, "cell's_moment_μB": 2.0, "guest's_Hirshfeld_moment_μB": 0.37, "highest_filled_level": {"over_the_film's_valence_edge_eV": 1.99, "share_on_the_guest": 0.15}, "lowest_empty_level": {"over_the_film's_valence_edge_eV": 3.48, "share_on_the_guest": 0.22}, "atoms_within_3.6_Å_of_the_guest_xyz": "O -1.83 0.58 -0.28; O -0.06 -0.91 1.74; O 0.38 1.75 -0.97; O 2.01 1.05 0.71; Si 0.33 -2.17 -1.37; Si 1.62 2.40 -0.24; H -1.50 2.67 0.60; Si -2.75 0.78 -1.58; O -2.76 -1.61 0.89; Si -0.05 -2.29 2.58; O -2.08 -0.22 -2.76; N 3.19 -1.36 0.95"}}}, "+1": {"mean_from_its_crystal_eV": {"r²SCAN": 0.5, "r²SCAN+rVV10": 0.37, "PBEsol": 0.83}, "mean_from_the_free_atom_eV": {"r²SCAN": -5.86, "r²SCAN+rVV10": -6.31, "PBEsol": -6.23, "HSE06": -5.58, "DD-PBE0": -5.71}, "r²SCAN_lowest_sites": {"cell 1": {"from_its_crystal_eV": 0.74, "charge_correction_in_that_eV": 0.38, "film's_bonds_changed": {"broken": {"Si–O": 1, "N–H": 2, "C–H": 1}, "made": {"Si–H": 1, "N–H": 1, "C–H": 1}}, "neighbours_Å": "O 1.91, N 2.00, H 2.14, O 2.16, O 2.47", "guest's_Bader_charge_e": 2.06, "cell's_moment_μB": 1.0, "guest's_Hirshfeld_moment_μB": 0.69, "highest_filled_level": {"over_the_film's_valence_edge_eV": 1.19, "share_on_the_guest": 0.52}, "lowest_empty_level": {"over_the_film's_valence_edge_eV": 3.12, "share_on_the_guest": 0.41}, "atoms_within_3.6_Å_of_the_guest_xyz": "O 1.82 0.44 -0.35; N -0.76 1.82 0.36; H -0.13 -1.10 -1.83; O -0.17 -1.90 1.01; O -1.56 -0.13 1.90; C 0.35 -2.12 -1.77; Si -1.83 1.52 1.67; Si 0.73 -2.87 -0.05; Si -0.96 -1.59 2.49; Si 0.01 3.13 -0.47; Si 2.80 1.62 0.27; H -0.53 -2.76 -1.95; H 2.42 0.55 2.47; H -0.25 2.35 -2.71"}, "cell 2": {"from_its_crystal_eV": 0.99, "charge_correction_in_that_eV": 0.36, "film's_bonds_changed": {"broken": {"Si–O": 1, "N–H": 1}}, "neighbours_Å": "H 1.81, O 1.96, N 2.07, O 2.28, O 2.46, N 2.49", "guest's_Bader_charge_e": 2.43, "cell's_moment_μB": 1.0, "guest's_Hirshfeld_moment_μB": 0.01, "atoms_within_3.6_Å_of_the_guest_xyz": "H 0.84 1.17 -1.09; O -1.44 -0.16 -1.32; N 0.49 -1.70 -1.07; O 1.19 -1.50 1.24; O -0.54 1.07 2.14; N 1.86 0.97 1.36; Si -0.83 -1.46 -2.15; Si 1.04 -2.76 0.12; H 2.59 1.44 0.85; Si 2.27 -0.60 2.06; Si 0.85 1.97 2.38; O -2.61 -0.21 2.37; H 2.21 1.58 -2.26"}, "cell 3": {"from_its_crystal_eV": -0.23, "charge_correction_in_that_eV": 0.36, "film's_bonds_changed": {"broken": {"Si–O": 3}, "made": {"Si–O": 1}}, "neighbours_Å": "O 1.93, O 1.96, O 2.02, O 2.30, Si 2.65", "guest's_Bader_charge_e": 2.48, "cell's_moment_μB": 1.0, "guest's_Hirshfeld_moment_μB": 0.14, "highest_filled_level": {"over_the_film's_valence_edge_eV": 0.98, "share_on_the_guest": 0.12}, "lowest_empty_level": {"over_the_film's_valence_edge_eV": 2.78, "share_on_the_guest": 0.23}, "atoms_within_3.6_Å_of_the_guest_xyz": "O -1.84 0.45 -0.34; O -0.08 -1.16 1.58; O 0.29 1.80 -0.87; O 2.00 0.92 0.64; Si -0.35 -1.04 -2.41; Si 1.64 2.34 -0.23; H -1.44 2.61 0.51; Si -2.83 0.66 -1.58; O -2.78 -1.80 0.81; O -2.06 -0.50 -2.76; H -1.55 2.18 2.23; Si -0.07 -2.48 2.50; N 3.13 -1.52 0.84"}}}, "+2": {"mean_from_its_crystal_eV": {"r²SCAN": 1.36, "r²SCAN+rVV10": 1.18, "PBEsol": 1.46}, "mean_from_the_free_atom_eV": {"r²SCAN": -5.0, "r²SCAN+rVV10": -5.5, "PBEsol": -5.6, "HSE06": -5.01, "DD-PBE0": -5.23}, "r²SCAN_lowest_sites": {"cell 1": {"from_its_crystal_eV": 1.62, "charge_correction_in_that_eV": 1.33, "film's_bonds_changed": {"broken": {"N–H": 1}}, "neighbours_Å": "H 1.80, N 2.04, O 2.12, O 2.19, O 2.22, N 2.49", "guest's_Bader_charge_e": 2.49, "cell's_moment_μB": 0, "lowest_empty_level": {"over_the_film's_valence_edge_eV": 2.44, "share_on_the_guest": 0.55}, "atoms_within_3.6_Å_of_the_guest_xyz": "H 0.12 1.52 -0.96; N 0.70 -1.46 -1.23; O 0.34 0.61 2.00; O -2.03 0.23 -0.79; O 1.94 -0.73 0.79; N -1.61 -1.52 1.14; H -1.51 -2.37 0.59; Si 2.21 -1.88 -0.49; Si -2.87 -0.48 0.49; Si 1.63 -0.54 2.42; Si 0.19 -1.38 -2.89; Si -0.74 0.97 3.32; N 0.24 0.28 -3.58"}, "cell 2": {"from_its_crystal_eV": 1.1, "charge_correction_in_that_eV": 1.08, "film's_bonds_changed": {"broken": {"Si–O": 1, "N–H": 1}, "made": {"Si–N": 1}}, "neighbours_Å": "H 1.80, O 1.96, N 2.09, O 2.27, O 2.44, N 2.48", "guest's_Bader_charge_e": 2.44, "cell's_moment_μB": 0, "lowest_empty_level": {"over_the_film's_valence_edge_eV": 2.74, "share_on_the_guest": 0.5}, "atoms_within_3.6_Å_of_the_guest_xyz": "H 0.88 1.12 -1.10; O -1.41 -0.12 -1.35; N 0.46 -1.74 -1.07; O 1.18 -1.50 1.22; O -0.55 1.06 2.12; N 1.85 0.97 1.35; Si -0.81 -1.44 -2.15; Si 1.03 -2.78 0.13; H 2.58 1.43 0.84; Si 2.24 -0.60 2.07; Si 0.84 1.98 2.37; O -2.62 -0.21 2.30; H 2.15 1.61 -2.27"}, "cell 3": {"from_its_crystal_eV": 1.36, "charge_correction_in_that_eV": 1.42, "film's_bonds_changed": {"broken": {"Si–O": 3}, "made": {"Si–O": 1}}, "neighbours_Å": "O 1.93, O 1.94, O 2.01, O 2.23, Si 2.72", "guest's_Bader_charge_e": 2.58, "cell's_moment_μB": 0, "lowest_empty_level": {"over_the_film's_valence_edge_eV": 0.64, "share_on_the_guest": 0.09}, "atoms_within_3.6_Å_of_the_guest_xyz": "O -1.84 0.39 -0.45; O -0.13 -1.22 1.50; O 0.33 1.69 -1.04; O 1.97 0.89 0.57; Si -0.62 -1.38 -2.26; Si 1.64 2.30 -0.35; H -1.48 2.57 0.41; Si -2.89 0.66 -1.63; H -1.59 2.13 2.13; O -2.81 -1.85 0.69; Si -0.11 -2.55 2.44; N 3.08 -1.57 0.75; O -2.02 -0.63 -2.85; Si 3.42 0.12 0.95; C -1.46 2.96 1.43"}}}, "+3": {"mean_from_its_crystal_eV": {"r²SCAN": 3.99, "r²SCAN+rVV10": 3.75, "PBEsol": 3.98}, "mean_from_the_free_atom_eV": {"r²SCAN": -2.37, "r²SCAN+rVV10": -2.94, "PBEsol": -3.08, "HSE06": -2.57, "DD-PBE0": -2.86}, "r²SCAN_lowest_sites": {"cell 1": {"from_its_crystal_eV": 4.45, "charge_correction_in_that_eV": 2.93, "film's_bonds_changed": {"broken": {"Si–O": 1, "Si–N": 1}, "made": {"Si–N": 1, "Si–O": 1}}, "neighbours_Å": "O 1.89, O 2.22, O 2.27, O 2.32, O 2.33", "guest's_Bader_charge_e": 2.21, "cell's_moment_μB": 1.0, "guest's_Hirshfeld_moment_μB": 0.77, "highest_filled_level": {"over_the_film's_valence_edge_eV": 0.29, "share_on_the_guest": 0.68}, "lowest_empty_level": {"over_the_film's_valence_edge_eV": 2.31, "share_on_the_guest": 0.46}, "atoms_within_3.6_Å_of_the_guest_xyz": "O 0.92 -0.66 1.50; O 0.24 2.13 0.59; O -0.72 -1.91 -1.00; O 1.21 1.34 -1.44; O -2.29 -0.41 0.12; Si 0.35 2.70 -0.98; Si -2.16 -2.06 -0.13; O -1.14 2.45 -1.53; N -1.93 -0.15 2.68; Si 1.42 -1.27 2.96; Si -3.18 -0.02 1.53; Si 0.14 2.96 2.04"}, "cell 2": {"from_its_crystal_eV": 3.97, "charge_correction_in_that_eV": 2.69, "film's_bonds_changed": {"broken": {"Si–O": 1}, "made": {"Si–N": 1}}, "neighbours_Å": "O 1.95, O 2.21, O 2.28, N 2.39, N 2.49", "guest's_Bader_charge_e": 2.15, "cell's_moment_μB": 1.0, "guest's_Hirshfeld_moment_μB": 0.79, "highest_filled_level": {"over_the_film's_valence_edge_eV": -0.62, "share_on_the_guest": 0.7}, "lowest_empty_level": {"over_the_film's_valence_edge_eV": 1.05, "share_on_the_guest": 0.7}, "atoms_within_3.6_Å_of_the_guest_xyz": "O -1.10 -0.12 -1.60; O -0.27 1.22 1.82; O 1.51 -1.45 0.88; N 0.91 -1.65 -1.48; N 2.06 1.03 0.94; Si -0.47 -1.34 -2.51; H 1.78 -1.32 -1.88; O -2.28 -0.09 1.93; Si 1.38 -2.75 -0.17; Si 2.56 -0.49 1.70; Si 1.16 2.11 2.00; H 2.76 1.48 0.35; Si -1.34 0.69 3.06"}, "cell 3": {"from_its_crystal_eV": 3.54, "charge_correction_in_that_eV": 2.93, "film's_bonds_changed": {"broken": {"Si–O": 1}}, "neighbours_Å": "O 1.85, O 2.18, N 2.19, O 2.33, O 2.34, N 2.40", "guest's_Bader_charge_e": 2.66, "cell's_moment_μB": 1.0, "guest's_Hirshfeld_moment_μB": 0.01, "highest_filled_level": {"over_the_film's_valence_edge_eV": -1.77, "share_on_the_guest": 0.01}, "lowest_empty_level": {"over_the_film's_valence_edge_eV": 0.52, "share_on_the_guest": 0.34}, "atoms_within_3.6_Å_of_the_guest_xyz": "O -1.27 -1.30 -0.34; O 1.48 -1.41 -0.74; N -0.36 0.89 -1.97; O -0.38 -0.77 2.16; O 1.02 1.70 1.24; N -1.39 1.48 1.27; H 0.41 1.58 -2.07; Si -1.59 0.31 2.58; N 2.99 0.06 0.79; Si 2.66 -1.64 0.52; Si -0.20 2.81 1.58; Si 2.36 1.04 2.01; Si -1.50 -2.92 -0.57; N 1.73 -2.26 1.81; Si 0.97 -1.32 3.00; Si -0.24 -0.32 -3.44; Si -1.90 2.06 -2.05; Si 1.28 -2.50 -2.08; H 3.46 0.51 0.01"}}}}, "doubts": ["Some of these results are doubtful; see the notes after them."], "notes_on_the_results": {"doubts": ["No lower charge than the stablest was tried.", "At charge +1 in cell 2, in r²SCAN, r²SCAN+rVV10, PBEsol, HSE06 and DD-PBE0, much of the spin lies in the film, away from the guest.", "At charge +3 in cell 1, the film ends 0.07 eV lower in r²SCAN once the guest is taken out again, and that gain isn't counted."]}, "run_times": ["the guest's starting places, by geometry alone, 3 runs: 9 to 13 s each on 4 vCPUs (AMD EPYC 9755).", "relaxations with a learned potential, and not DFT, 24 runs (123 atoms): 6 to 32 s each on one shared H100.", "relaxations at each charge, in r²SCAN at the searches' cutoff, in our DFT code, 3 runs (123 atoms): 177 to 196 s each on one H100.", "relaxations at each charge, in r²SCAN at the searches' cutoff, in our DFT code, 4 runs (123 atoms): 299 to 624 s each on 4 vCPUs (AMD EPYC).", "relaxations of the film with the guest taken out, in r²SCAN at the searches' cutoff, in our DFT code, 5 runs (122 atoms): 395 to 720 s each on 4 vCPUs (AMD EPYC 9755).", "single points in r²SCAN, with the search for lower states, in our DFT code, 4 runs (122 atoms): 47 to 230 s each on 8 vCPUs (AMD EPYC 9755).", "single points in r²SCAN, then r²SCAN+rVV10, then PBEsol, with the search for lower states, in our DFT code, 15 runs (122 to 123 atoms): 45 to 474 s each on 8 vCPUs (AMD EPYC, AMD EPYC 9755).", "single points in HSE06, then DD-PBE0, with the search for lower states, in our DFT code, 3 runs (122 atoms): 16 to 19 s each on one H200.", "single points in HSE06, then DD-PBE0, with the search for lower states, in our DFT code, 12 runs (123 atoms): 28 to 49 s each on one H100.", "the free atom in r²SCAN, in our DFT code (1 atoms): 132 s on 8 vCPUs (AMD EPYC).", "the free atom in r²SCAN+rVV10, in our DFT code (1 atoms): 177 s on 8 vCPUs (AMD EPYC).", "the free atom in PBEsol, in our DFT code (1 atoms): 54 s on 8 vCPUs (AMD EPYC).", "the free atom in HSE06, in our DFT code (1 atoms): 108 s on 8 vCPUs (AMD EPYC).", "the free atom in DD-PBE0, in our DFT code (1 atoms): 275 s on 8 vCPUs (AMD EPYC 9755).", "the guest's own crystal, relaxed in r²SCAN, in our DFT code (2 atoms): 23 s on 8 vCPUs (AMD EPYC).", "the guest's own crystal, relaxed in r²SCAN+rVV10, in our DFT code (2 atoms): 26 s on 8 vCPUs (AMD EPYC).", "the guest's own crystal, relaxed in PBEsol, in our DFT code (2 atoms): 13 s on 8 vCPUs (AMD EPYC)."]}